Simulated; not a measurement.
{"formula": "Nb3Cr3N", "space_group": "Fd-3m", "property": "dilute substitutional solute", "of": {"solute": "Si"}, "method": {"name": "r²SCAN supercell, relaxed in a fixed cell and corrected for its strain", "program": "dft", "known_error": "In pure non-magnetic metals, plain r²SCAN missed 22 measured heats of solution by 0.13 eV on average and up to 0.5, 32 changes of volume by 0.6 Å³ and up to 3.8, with transition metals' the worst, and 18 bindings with a vacancy by 0.07 eV and up to 0.2, and all three heats at saturation were 0.3 to 0.7 eV too high; no compound was checked; no magnet was checked in this functional."}, "notes": ["One atom of Si took the place of one of Cr or Nb or N in a ferrimagnetic supercell of 56 atoms that repeats every 8.1 Å, and the atoms were relaxed in the fixed cell. Each of four unlike sites was calculated.", "An element's sites are numbered in the order in which the structure lists them.", "The remaining notes are on the crystal's structure and ground state.", "r²SCAN can give a metal moments that are too large, or that the real one lacks, and can choose the wrong order.", "r²SCAN puts the magnetic metals Cr, Fe and Co too low in energy beside many of their compounds, so this crystal's energy above the hull may be too high."], "values": {"replaces": "Cr", "site": ["Cr", "16c", 0, 0, 0], "heat_of_solution_from_its_element_eV": -2.16, "chemical_potential_of_the_replaced_atom_for_that_heat_from_its_element_eV": 0.0, "heat_of_solution_at_saturation_eV": -0.19, "change_of_volume_Å3_per_solute_atom": -2.0}, "structure": {"origin_choice": 2, "cell": {"a": 11.461}, "sites": [["Nb", "48f", 0.4326, 0.125, 0.125], ["Cr", "16c", 0, 0, 0], ["Cr", "32e", 0.2039, 0.2039, 0.2039], ["N", "16d", 0.5, 0.5, 0.5]], "relaxed_in": "r²SCAN", "starting_structure": "a calculated one from the Materials Project"}, "ground_state": {"method": "r²SCAN", "program": "dft", "energy_above_hull_meV_per_atom": 107, "magnetic_order": "ferrimagnetic"}, "notes_on_the_results": {"notes": ["Its heat of solution on Cr1 is −2.16 eV, counted from Si (space group Fd-3m), so dissolving it gives off heat. By these energies the host lies above a mixture of other phases, and so can't grow in equilibrium. The conditions that those would set stand in for its growth, with a chemical potential, counted from the element at 0 K, of 0.00 eV for Cr. The heat would be −2.05 eV on Cr2, 1.39 eV on Nb and 1.95 eV on N. At saturation the heat on Cr1 is −0.19 eV, with chemical potentials, counted from the elements at 0 K, of −1.97 eV for Si and 0.00 eV for Cr, in equilibrium with elemental Cr, elemental Nb and solid Nb₅Si₃ from the Materials Project. With little or no cost even then, it may dissolve far beyond the dilute limit, or form a compound that isn't listed. The host lies 107 meV per atom above its competing phases of other formulas, and is taken as level with them for the chemical potentials, which is a convention: setting them by the host and some of those phases could move a heat by many times that much.", "With the Si on Cr1, relaxing moves the nearest atoms: 6 Cr by 0.03 Å outwards; 6 Nb by 0.06 Å inwards. The Si stays on the site, and as nearest neighbours has 6 Cr at 2.48 Å and 6 Nb at 2.86 Å. By the cell's stress and the host's bulk modulus, each atom of Si would shrink the crystal by 2.0 Å³, or 15% of a mean atom's volume. The Si has next to no moment. It changes the crystal's net moment by −0.13 μB.", "On Cr2 the Si would change the volume by −2.7 Å³, and has 6 Cr at 2.50 to 2.56 Å and 6 Nb at 2.73 to 2.88 Å. On Nb it would change the volume by −3.5 Å³, and has 2 N at 2.48 Å, 6 Cr at 2.58 to 2.77 Å and 4 Nb at 2.91 Å. On N it would change the volume by +17.8 Å³, and has 6 Nb at 2.37 Å.", "No site between the atoms was calculated. Each cell was relaxed again after the Si had been pushed 0.3 Å off its place, so that no symmetry could hold it. That gained no more than 0.02 eV. A lower form may still have been missed. Zero-point motion and the entropy of vibrations are left out."]}, "run_times": {"this_property": ["Choice of a supercell: 2 s on 16 vCPUs (AMD EPYC).", "r²SCAN single point, 7 runs (spin-polarised): from 2.8 min (56 atoms, 196 k-points) to 6.8 min (28 atoms, 392 k-points) on 16 vCPUs, summing to 37 min.", "r²SCAN relaxation in a fixed cell, 12 runs (56 atoms, 25 k-points, spin-polarised): from 41 s (4 steps) to 4.3 min (6 steps) on 16 vCPUs (AMD EPYC), summing to 28 min.", "Together these used 17 vCPU-hours.", "Its runs, timed or not, include those on the perfect crystal, but not any shared ones behind its elements' energies and its competing phases."]}}